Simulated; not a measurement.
{"formula": "Ag5Al3", "space_group": "C2/m", "property": "relaxed structure and formation energy", "method": {"name": "r²SCAN", "program": "dft", "known_error": "On alloys and other crystals with few anions or none in our tests, it missed measured formation enthalpies by 0.05 eV per atom and volumes by 1.5% on average. Its competing phases and elements may have used any of our builds. Put on one zero, their energies agreed within 0.13 meV per atom in nine of ten, but about one magnetic run in fifty ended in another state."}, "notes": ["A learned potential took the relaxation's first steps, and DFT finished it. No distortion of lower symmetry was looked for, except any that an order of spins or orbitals brings, so the crystal may be unstable against one.", "The hull is built from a list of measured and predicted phases of these elements, in the same method. Most of those were relaxed by a learned potential and then loosely by DFT, which in a few left the potential's cell as it was.", "In our tests the cohesive energies of 22 transition metals missed by 0.4 eV per atom on average, and a compound carries its elements' errors in proportion.", "The states at the Fermi level are averaged over about 0.1 eV.", "A label such as Ag1 counts that element's sites, in the structure's order.", "The formation energy is relative to fcc Ag and fcc Al.", "Our list of phases has no other structure of this formula, so none was compared."], "structure": {"cell": {"a": 11.978, "b": 2.92, "c": 9.495, "beta": 127.51}, "sites": [["Ag", "2a", 0, 0, 0], ["Ag", "4i", 0.1174, 0, 0.3719], ["Ag", "4i", 0.2354, 0, 0.7474], ["Al", "2d", 0, 0.5, 0.5], ["Al", "4i", 0.3764, 0, 0.119]], "relaxed_in": "r²SCAN", "before_relaxation": {"source": "a calculated one from the Alexandria database", "space_group": "C2/m", "cell": {"a": 11.868, "b": 2.979, "c": 9.658, "beta": 127.31}, "sites": [["Ag", "2a", 0, 0, 0], ["Ag", "4i", 0.1156, 0, 0.371], ["Ag", "4i", 0.2346, 0, 0.7471], ["Al", "2d", 0, 0.5, 0.5], ["Al", "4i", 0.3755, 0, 0.1177]]}}, "values": {"formation_energy_eV_per_atom": -0.034, "energy_above_hull_meV_per_atom": 19, "cohesive_energy_eV_per_atom": 3.17, "band_gap_eV": 0.0, "states_at_fermi_level_per_eV_per_atom": 0.24, "unenhanced_sommerfeld_coefficient_mJ_per_K2_per_mol_of_atoms": 0.57, "density_g_per_cm3": 7.82, "volume_Å3_per_atom": 16.47, "magnetic_order": "none", "dimensions_of_bonding": 3, "is_polar": false, "nearest_neighbours_Å": {"Ag–Al": 2.75}, "neighbours": {"Ag1": "4 Al at 2.76 Å and 8 Ag (2 at 2.90, 2 at 2.92 and 4 at 2.94 Å) [cuboctahedron]", "Ag2": "4 Al (2 at 2.77 and 2 at 2.79 Å) and 8 Ag at 2.90 to 2.99 Å [cuboctahedron]", "Ag3": "5 Al (2 at 2.75, 2 at 2.76 and 1 at 2.84 Å) and 7 Ag at 2.92 to 2.99 Å [cuboctahedron]", "Al1": "8 Ag (4 at 2.75 and 4 at 2.77 Å) and 4 Al (2 at 2.92 and 2 at 2.96 Å) [cuboctahedron]", "Al2": "7 Ag (4 at 2.76, 2 at 2.79 and 1 at 2.84 Å) and 5 Al (2 at 2.84, 2 at 2.92 and 1 at 2.96 Å) [cuboctahedron]"}, "lowest_mixture_of_other_formulas": [{"formula": "AgAl", "space_group": "Pmmn", "share_of_atoms": 0.5, "formation_energy_eV_per_atom": -0.043, "structure_is_from": "Alexandria"}, {"formula": "Ag3Al", "space_group": "R3", "share_of_atoms": 0.5, "formation_energy_eV_per_atom": -0.064, "structure_is_from": "the Materials Project"}], "energy_above_that_mixture_meV_per_atom": 19}, "notes_on_the_results": {"notes": ["The relaxed crystal is itself among the listed phases, one from Alexandria.", "No lower state came from starting with parallel spins."]}, "run_times": {"relaxation_and_ground_state": ["The learned potential PET-MAD, first guess at the structure, which DFT may not use (8 atoms): 12 s on 4 vCPUs (Intel Xeon).", "r²SCAN single point, 5 runs (8 atoms): from 5 s (240 k-points, light settings) to 19 s (735 k-points) on 4 vCPUs, summing to 63 s.", "r²SCAN relaxation, 2 runs (8 atoms): 31 s (735 k-points, 4 steps) and 36 s (300 k-points, 6 steps) on 4 vCPUs (Intel Xeon).", "r²SCAN single point with band energies (8 atoms, 400 k-points, bands at 482 k-points): 20 s on 4 vCPUs (AMD EPYC).", "Together these used 11 vCPU-minutes."]}}